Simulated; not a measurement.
{"formula": "CsAuO", "space_group": "I4/mmm", "property": "dielectric response", "method": {"name": "r²SCAN perturbation theory for the field, and r²SCAN+rVV10 finite displacements for the vibrations, at 0 K", "program": "dft", "known_error": "In our tests against measurements, in r²SCAN, electronic permittivities under 5, in transition metals' compounds, were typically 10% off (4 crystals), and static ones under 20 were 4% off (85, mostly measured at room temperature)."}, "notes": ["The indices and the reflectance, at normal incidence, hold well below the gap and above the vibrations, and the polarisability is by Clausius and Mossotti's relation. A single permittivity is a mean over directions, and the single index and the reflectance follow from the mean electronic permittivity. The principal indices are listed lowest first, and the birefringence is their spread.", "Tensors have x along a and y in the plane of a and b, and a Born tensor is that of the atom at its site's listed position, with a row for each direction of the field.", "The listed frequencies are harmonic, at Γ and transverse, with each degenerate set given once. Stability away from Γ wasn't calculated.", "The values leave out spin–orbit coupling.", "The remaining notes are on the crystal's structure and ground state.", "In our tests on compounds of Rh, Ir, Pd, Pt or Au with oxygen or a halogen, the gap in r²SCAN+rVV10 was typically 30 to 50% narrower than HSE06's, which may itself be too wide."], "caution": "The crystal's structure or ground state is in some doubt; see the notes after the results.", "values": {"static_permittivity": 6.93, "electronic_permittivity": 3.88, "ionic_permittivity": 3.05, "refractive_index": 1.97, "principal_refractive_indices": [1.816, 2.042, 2.042], "birefringence": 0.225, "reflectance_below_the_gap": 0.107, "electronic_polarisability_Å3_per_formula_unit": 9.13, "static_permittivity_tensor": [[7.4, 0, 0], [0, 7.4, 0], [0, 0, 5.99]], "electronic_permittivity_tensor": [[4.17, 0, 0], [0, 4.17, 0], [0, 0, 3.3]], "born_charges_e": [{"site": "Cs", "mean": 1.43, "tensor": [[1.08, 0, 0], [0, 1.62, 0], [0, 0, 1.59]]}, {"site": "Au", "mean": 0.23, "tensor": [[0.66, -1.29, 0], [-1.29, 0.66, 0], [0, 0, -0.62]]}, {"site": "O", "mean": -1.66, "tensor": [[-2.05, 0, 0], [0, -1.98, 0], [0, 0, -0.96]]}], "infrared_active_frequencies_cm-1": [57, 80, 80, 128, 291, 508, 535], "permittivity_that_each_adds": [0.72, 1.02, 0.76, 0.03, 0.14, 0.07, 0.31], "other_optical_frequencies_cm-1": [30, 44, 50, 60, 62, 74, 74, 77, 82, 88, 96, 117, 159, 236, 487, 501, 538, 549], "highest_polar_longitudinal_frequency_cm-1": 568}, "structure": {"cell": {"a": 10.092, "c": 6.137}, "sites": [["Cs", "8i", 0.2981, 0, 0], ["Au", "8h", 0.3532, 0.3532, 0], ["O", "8j", 0.2163, 0.5, 0]], "relaxed_in": "r²SCAN+rVV10", "starting_structure": "a calculated one from the Materials Project"}, "ground_state": {"method": "r²SCAN+rVV10", "program": "dft", "energy_above_hull_meV_per_atom": 0, "magnetic_order": "none"}, "notes_on_the_results": {"notes": ["Of the 3.05 that the ions add to the mean permittivity, 1.02 comes from the vibration at 80 cm⁻¹ (kinetic energy 76% Cs and 23% Au), 0.76 from that at 80 cm⁻¹ (61% Cs and 39% Au) and 0.72 from that at 57 cm⁻¹ (83% Cs and 16% Au). The polar vibrations' mean frequency, weighted by what each adds and taken over inverse squares, is 78 cm⁻¹.", "The lowest optical vibration's kinetic energy is 60% Au and 34% Cs, and the highest one's 100% O.", "The structure's symmetry forbids piezoelectricity.", "The remaining notes are on the crystal's structure and ground state.", "Learned potentials relaxed some other structures of this formula and put them higher, and DFT didn't calculate them, so one may still be lower."]}, "run_times": {"this_property": ["r²SCAN+rVV10 finite-difference Γ-point phonons with their ground state (12 atoms, 45 k-points): 30 s on 16 vCPUs (AMD EPYC).", "r²SCAN DFPT permittivity and Born charges with their ground state (12 atoms, 45 k-points, further k-points of its own for the field's response): 19 s on 16 vCPUs (AMD EPYC).", "Together these used 13 vCPU-minutes."]}}